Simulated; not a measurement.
{"formula": "Sc5AuGa4", "space_group": "P4/mmm", "property": "optical response and colour of a metal", "method": {"name": "r²SCAN", "program": "dft", "known_error": "In our tests on 21 metals, its reflectance near 633 nm missed the measured one by 4 percentage points in the median, but by 19 to 28 in copper, TiN and AuAl₂, and in an earlier test by 38 in VN."}, "notes": ["The spectrum is that of independent particles, without local fields or spin–orbit coupling. The free electrons' damping isn't calculated, but taken as 0.1 eV. The transitions between bands are smeared by 0.1 eV, and their lifetimes, which would smooth peaks and dips, are left out.", "A reflectance is a flat surface's at normal incidence, and the colour is that of its mirror reflection in daylight. They and ε are means over polarisations. The film is free-standing and has that mean ε, and the sunlight is AM1.5G. The sphere is far smaller than the wavelength, and a value for a range is a mean over photon energy.", "The lowest plasmon is taken as the first energy at which ε₁ rises through zero with an ε₂ under 2, or under 5 if that zero is sharp. The strongest peak of energy loss can lie far higher. Over 8 eV ε₁ often grazes zero, so the plasmon can be many eV wide, and another zero could have counted. Its energy hasn't been tested against measurement."], "structure": {"cell": {"a": 3.366, "c": 16.62}, "sites": [["Sc", "1a", 0, 0, 0], ["Sc", "2g", 0, 0, 0.1985], ["Sc", "2g", 0, 0, 0.3984], ["Au", "1d", 0.5, 0.5, 0.5], ["Ga", "2h", 0.5, 0.5, 0.099], ["Ga", "2h", 0.5, 0.5, 0.2976]], "relaxed_in": "r²SCAN", "starting_structure": "a calculated one from the Alexandria database"}, "values": {"unscreened_plasma_energy_of_free_electrons_eV": 3.09, "least_unscreened_plasma_energy_over_polarisations_eV": 1.74, "polarisation_of_plasmon_and_onset": "across c", "lowest_plasmon_eV": 13.85, "interband_onset_eV": null, "reflectance_percent": {"450 nm": 53, "550 nm": 56, "633 nm": 57, "650 nm": 57}, "permittivity_at_633_nm": {"ε1": -2.0, "ε2": 22}, "interband_ε2": {"0.5 eV": 40, "0.75 eV": 40, "1 eV": 40, "1.25 eV": 38, "1.5 eV": 34, "2 eV": 22, "3 eV": 14, "5 eV": 8.8}, "plasmonic_quality_−ε1/ε2_at_633_nm": 0.09, "colour_CIELAB": {"L*": 79, "a*": 0, "b*": 3, "C*": 3}, "sunlight_absorbed_by_an_opaque_piece_percent": 41, "daylight_through_a_10_nm_film_percent": 22, "width_of_hyperbolic_range_eV": 0.0, "absorption_of_a_small_sphere_in_water_um2_per_um3": {"400 to 700 nm": 15, "700 to 1350 nm": 4.1}, "mean_interband_ε2_from_800_to_2500_nm": 39}, "ground_state": {"method": "r²SCAN", "program": "dft", "energy_above_hull_meV_per_atom": 42, "magnetic_order": "none"}, "notes_on_the_results": {"notes": ["The free electrons' plasma energy is 3.09 eV (3.6 across c and 1.7 along c). The plasmon is given for light polarised across c, where the crystal conducts best. That polarisation's ε₁ first rises through zero at 0.56 eV, but with an ε₂ of 39 that is too damped to count as a plasmon. The lowest zero that is sharp, or has little loss, is the plasmon at 13.85 eV.", "Up to 8 eV, the mean ε₂ of the transitions between bands has a local peak of 12 at 5.8 eV. For light polarised across c, the ε₂ of the transitions between bands is already over 1 at 0.3 eV, the lowest energy that is looked at, so no onset is given. A clear window, in which it stays under 1 just above the plasmon, is looked for only where the plasmon lies under 5 eV.", "The absorption of a small sphere of it in water has no strong, clear peak between 0.5 and 5 eV, but rises to 49 μm² per μm³ by 5 eV. The sphere's plasmon needs ε₁ near −3.5 and a small ε₂.", "From 4.38 eV to 4.72 eV, ε₁ is negative for one polarisation and positive for another, and that is the widest of several such stretches. But to count as hyperbolic it has to be larger in size than ε₂ in both, and no such range is 0.05 eV wide. Within that stretch it comes nearest at 4.70 eV, where ε is −0.24 + 7.2i across c and 0.20 + 8.3i along c."]}, "run_times": {"this_property": ["r²SCAN single point with independent-particle optics (10 atoms, 324 k-points, 162-point k-mesh for the optics, 146 bands, k·p interpolation between the k-points): 87 s on 4 vCPUs (AMD EPYC)."]}}